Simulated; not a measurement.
{"series": "Se on As in AlAs", "what_changes": "the dopant's concentration, and with it the shape of its ordered array", "about": "These values are gathered from the members' own records, and the series may have further members that aren't given here. A pair of members is compared in the methods that have both. The methods disagree on it if two put it in opposite orders, each by more than any stated margin, and it's otherwise too close to tell if one is within that margin. Signs are counted likewise. A percentage is null where the mean size is within the margin. Agreement between methods doesn't show that they're right.", "quantities": [{"quantity": "free electrons for each dopant, with holes negative", "methods_and_checks": ["Plane-wave PAW calculations in VASP 6.6.1 (our patched build) of ordered supercells with the undoped lattice, on r²SCAN's structures (with rVV10 in a layered host), with no spin–orbit coupling. Our own script unfolds their bands onto the host's."], "members": [{"member": "1.56% of the As sites (3.4×10²⁰ cm⁻³)", "HSE06": 1.0, "r²SCAN": 1.0, "TASK": 1.0, "LAK": 1.0}, {"member": "3.12% of the As sites (6.8×10²⁰ cm⁻³)", "HSE06": 1.0, "r²SCAN": 1.0, "TASK": 1.0, "LAK": 1.0}, {"member": "6.25% of the As sites (1.4×10²¹ cm⁻³)", "HSE06": 1.0, "r²SCAN": 1.0, "TASK": 1.0, "LAK": 1.0}], "agreement": {"margin": 0.15, "all methods": {"on_each_member's_sign": {"agree": 3, "disagree": 0}, "on_each_pair's_order": {"agree": 0, "disagree": 0, "too_close_to_tell": 3}}, "r²SCAN against HSE06": {"on_each_member's_sign": {"agree": 3, "disagree": 0}, "on_each_pair's_order": {"agree": 0, "disagree": 0, "too_close_to_tell": 3}, "mean_difference": 0.0, "mean_absolute_difference_as_percent_of_the_mean_size": 0.0, "mean_absolute_difference_in_changes_between_members_as_percent_of_their_mean_size": null}, "TASK against HSE06": {"on_each_member's_sign": {"agree": 3, "disagree": 0}, "on_each_pair's_order": {"agree": 0, "disagree": 0, "too_close_to_tell": 3}, "mean_difference": 0.0, "mean_absolute_difference_as_percent_of_the_mean_size": 0.0, "mean_absolute_difference_in_changes_between_members_as_percent_of_their_mean_size": null}, "LAK against HSE06": {"on_each_member's_sign": {"agree": 3, "disagree": 0}, "on_each_pair's_order": {"agree": 0, "disagree": 0, "too_close_to_tell": 3}, "mean_difference": 0.0, "mean_absolute_difference_as_percent_of_the_mean_size": 0.0, "mean_absolute_difference_in_changes_between_members_as_percent_of_their_mean_size": null}}}, {"quantity": "the change in the gap between the host's band edges, at the undoped lattice, in eV", "methods_and_checks": ["Plane-wave PAW calculations in VASP 6.6.1 (our patched build) of ordered supercells with the undoped lattice, on r²SCAN's structures (with rVV10 in a layered host), with no spin–orbit coupling. Our own script unfolds their bands onto the host's. None of these functionals has the carriers' dynamical screening, which narrows a real doped crystal's gap, and only the hybrid has part of their exchange. The gap's narrowing by carriers missed our check: for Si in β-Ga₂O₃ and Zn in GaAs, HSE06 gave only about 12% of that inferred from measurements, and the meta-GGAs about 5%. For 11 isovalent dopants in tetrahedral hosts and In₂O₃, HSE06's change of gap, with the lattice free, always had the measured sign, and a median error of 0.02 eV, or 18% (15 to 34% in the meta-GGAs). It missed our check on the differences between one host's dopants. The array's shape matters. For 147 dopants in two shapes of cell, scaled to one concentration, r²SCAN's change of gap differed by a median of 0.012 eV (28% of it), and for one in ten by over 0.04 eV, or more than its own size. The edges are the host's own, at Γ and at X, and each is the mean of any states that the dopant splits, at one k-point of the cell. Its own states, a split-off one or another valley may lie further into the gap."], "members": [{"member": "1.56% of the As sites (3.4×10²⁰ cm⁻³)", "HSE06": -0.02, "r²SCAN": -0.005, "TASK": -0.026, "LAK": -0.003}, {"member": "3.12% of the As sites (6.8×10²⁰ cm⁻³)", "HSE06": -0.005, "r²SCAN": 0.014, "TASK": -0.021, "LAK": 0.019}, {"member": "6.25% of the As sites (1.4×10²¹ cm⁻³)", "HSE06": 0.007, "r²SCAN": 0.047, "TASK": -0.017, "LAK": 0.054}], "agreement": {"margin": 0.01, "all methods": {"on_each_member's_sign": {"agree": 0, "disagree": 2, "too_close_to_tell": 1}, "on_each_pair's_order": {"agree": 0, "disagree": 0, "too_close_to_tell": 3}}, "r²SCAN against HSE06": {"on_each_member's_sign": {"agree": 0, "disagree": 0, "too_close_to_tell": 3}, "on_each_pair's_order": {"agree": 3, "disagree": 0}, "mean_difference": 0.0247, "mean_absolute_difference_as_percent_of_the_mean_size": 231.3, "mean_absolute_difference_in_changes_between_members_as_percent_of_their_mean_size": 92.6}, "TASK against HSE06": {"on_each_member's_sign": {"agree": 1, "disagree": 0, "too_close_to_tell": 2}, "on_each_pair's_order": {"agree": 0, "disagree": 0, "too_close_to_tell": 3}, "mean_difference": -0.0153, "mean_absolute_difference_as_percent_of_the_mean_size": 143.8, "mean_absolute_difference_in_changes_between_members_as_percent_of_their_mean_size": 66.7}, "LAK against HSE06": {"on_each_member's_sign": {"agree": 0, "disagree": 0, "too_close_to_tell": 3}, "on_each_pair's_order": {"agree": 3, "disagree": 0}, "mean_difference": 0.0293, "mean_absolute_difference_as_percent_of_the_mean_size": 275.0, "mean_absolute_difference_in_changes_between_members_as_percent_of_their_mean_size": 111.1}}}, {"quantity": "the change in the gap once the lattice is free, in eV", "methods_and_checks": ["Plane-wave PAW calculations in VASP 6.6.1 (our patched build) of ordered supercells with the undoped lattice, on r²SCAN's structures (with rVV10 in a layered host), with no spin–orbit coupling. Our own script unfolds their bands onto the host's. None of these functionals has the carriers' dynamical screening, which narrows a real doped crystal's gap, and only the hybrid has part of their exchange. The gap's narrowing by carriers missed our check: for Si in β-Ga₂O₃ and Zn in GaAs, HSE06 gave only about 12% of that inferred from measurements, and the meta-GGAs about 5%. For 11 isovalent dopants in tetrahedral hosts and In₂O₃, HSE06's change of gap, with the lattice free, always had the measured sign, and a median error of 0.02 eV, or 18% (15 to 34% in the meta-GGAs). It missed our check on the differences between one host's dopants. The array's shape matters. For 147 dopants in two shapes of cell, scaled to one concentration, r²SCAN's change of gap differed by a median of 0.012 eV (28% of it), and for one in ten by over 0.04 eV, or more than its own size. The edges are the host's own, at Γ and at X, and each is the mean of any states that the dopant splits, at one k-point of the cell. Its own states, a split-off one or another valley may lie further into the gap. To that is added the undoped host's change of gap, in r²SCAN, under the strain that would free the doped cell."], "members": [{"member": "1.56% of the As sites (3.4×10²⁰ cm⁻³)", "HSE06": -0.021, "r²SCAN": -0.006, "TASK": -0.027, "LAK": -0.004}, {"member": "3.12% of the As sites (6.8×10²⁰ cm⁻³)", "HSE06": -0.007, "r²SCAN": 0.013, "TASK": -0.022, "LAK": 0.017}, {"member": "6.25% of the As sites (1.4×10²¹ cm⁻³)", "HSE06": 0.004, "r²SCAN": 0.044, "TASK": -0.02, "LAK": 0.051}], "agreement": {"margin": 0.01, "all methods": {"on_each_member's_sign": {"agree": 0, "disagree": 2, "too_close_to_tell": 1}, "on_each_pair's_order": {"agree": 0, "disagree": 0, "too_close_to_tell": 3}}, "r²SCAN against HSE06": {"on_each_member's_sign": {"agree": 0, "disagree": 0, "too_close_to_tell": 3}, "on_each_pair's_order": {"agree": 3, "disagree": 0}, "mean_difference": 0.025, "mean_absolute_difference_as_percent_of_the_mean_size": 234.4, "mean_absolute_difference_in_changes_between_members_as_percent_of_their_mean_size": 100.0}, "TASK against HSE06": {"on_each_member's_sign": {"agree": 1, "disagree": 0, "too_close_to_tell": 2}, "on_each_pair's_order": {"agree": 0, "disagree": 0, "too_close_to_tell": 3}, "mean_difference": -0.015, "mean_absolute_difference_as_percent_of_the_mean_size": 140.6, "mean_absolute_difference_in_changes_between_members_as_percent_of_their_mean_size": 72.0}, "LAK against HSE06": {"on_each_member's_sign": {"agree": 0, "disagree": 0, "too_close_to_tell": 3}, "on_each_pair's_order": {"agree": 3, "disagree": 0}, "mean_difference": 0.0293, "mean_absolute_difference_as_percent_of_the_mean_size": 275.0, "mean_absolute_difference_in_changes_between_members_as_percent_of_their_mean_size": 120.0}}}, {"quantity": "the Fermi level's depth into the conduction band, in eV", "methods_and_checks": ["Plane-wave PAW calculations in VASP 6.6.1 (our patched build) of ordered supercells with the undoped lattice, on r²SCAN's structures (with rVV10 in a layered host), with no spin–orbit coupling. Our own script unfolds their bands onto the host's. The rise of the absorption edge, or of the Fermi level over the valence edge, missed our check: for 10 donors in oxides and GaN, HSE06's was always above the measured one, by a median of 0.24 eV, or 82%, and the meta-GGAs' by 0.23 to 0.29 eV. It had the right order in 39 of the 41 pairs of one lab's samples that differ by over 0.05 eV. Between two shapes of cell, for 120 donors and acceptors in r²SCAN, the dopant's effect on the Fermi level differed by a median of 0.006 eV (2% of its depth), and for one in ten by over 0.04 eV (9%). Its effect on the mass differed by under 4% of the mass for nine in ten."], "members": [{"member": "1.56% of the As sites (3.4×10²⁰ cm⁻³)", "HSE06": 0.222, "r²SCAN": 0.213, "TASK": 0.225, "LAK": 0.192}, {"member": "3.12% of the As sites (6.8×10²⁰ cm⁻³)", "HSE06": 0.327, "r²SCAN": 0.318, "TASK": 0.34, "LAK": 0.288}, {"member": "6.25% of the As sites (1.4×10²¹ cm⁻³)", "HSE06": 0.499, "r²SCAN": 0.477, "TASK": 0.525, "LAK": 0.434}], "agreement": {"margin": 0.03, "all methods": {"on_each_member's_sign": {"agree": 3, "disagree": 0}, "on_each_pair's_order": {"agree": 3, "disagree": 0}}, "r²SCAN against HSE06": {"on_each_member's_sign": {"agree": 3, "disagree": 0}, "on_each_pair's_order": {"agree": 3, "disagree": 0}, "mean_difference": -0.0133, "mean_absolute_difference_as_percent_of_the_mean_size": 3.8, "mean_absolute_difference_in_changes_between_members_as_percent_of_their_mean_size": 4.7}, "TASK against HSE06": {"on_each_member's_sign": {"agree": 3, "disagree": 0}, "on_each_pair's_order": {"agree": 3, "disagree": 0}, "mean_difference": 0.014, "mean_absolute_difference_as_percent_of_the_mean_size": 4.0, "mean_absolute_difference_in_changes_between_members_as_percent_of_their_mean_size": 8.3}, "LAK against HSE06": {"on_each_member's_sign": {"agree": 3, "disagree": 0}, "on_each_pair's_order": {"agree": 3, "disagree": 0}, "mean_difference": -0.0447, "mean_absolute_difference_as_percent_of_the_mean_size": 12.8, "mean_absolute_difference_in_changes_between_members_as_percent_of_their_mean_size": 12.6}}}, {"quantity": "the electrons' optical mass, in free electron masses", "methods_and_checks": ["Plane-wave PAW calculations in VASP 6.6.1 (our patched build) of ordered supercells with the undoped lattice, on r²SCAN's structures (with rVV10 in a layered host), with no spin–orbit coupling. Our own script unfolds their bands onto the host's. The masses missed our check against measured plasma energies: for 10 pairs of host and dopant, HSE06's median error was 32%, and the meta-GGAs' 19 to 34%. In HSE06, Mo in In₂O₃ got no mass, and counts as a miss. P in Ge was within 1%, Sn in In₂O₃ about 10% too light, C in GaAs 45% too heavy, and Nb in SrTiO₃ 65% too light. Two labs' masses for Al in ZnO themselves differ by a factor of 1.8. Between two shapes of cell, for 120 donors and acceptors in r²SCAN, the dopant's effect on the Fermi level differed by a median of 0.006 eV (2% of its depth), and for one in ten by over 0.04 eV (9%). Its effect on the mass differed by under 4% of the mass for nine in ten."], "members": [{"member": "1.56% of the As sites (3.4×10²⁰ cm⁻³)", "HSE06": 0.361, "r²SCAN": 0.375, "TASK": 0.358, "LAK": 0.402}, {"member": "3.12% of the As sites (6.8×10²⁰ cm⁻³)", "HSE06": 0.392, "r²SCAN": 0.41, "TASK": 0.384, "LAK": 0.434}, {"member": "6.25% of the As sites (1.4×10²¹ cm⁻³)", "HSE06": 0.415, "r²SCAN": 0.436, "TASK": 0.406, "LAK": 0.458}], "agreement": {"margin": 0.03, "all methods": {"on_each_member's_sign": {"agree": 3, "disagree": 0}, "on_each_pair's_order": {"agree": 1, "disagree": 0, "too_close_to_tell": 2}}, "r²SCAN against HSE06": {"on_each_member's_sign": {"agree": 3, "disagree": 0}, "on_each_pair's_order": {"agree": 2, "disagree": 0, "too_close_to_tell": 1}, "mean_difference": 0.0177, "mean_absolute_difference_as_percent_of_the_mean_size": 4.5, "mean_absolute_difference_in_changes_between_members_as_percent_of_their_mean_size": 13.0}, "TASK against HSE06": {"on_each_member's_sign": {"agree": 3, "disagree": 0}, "on_each_pair's_order": {"agree": 1, "disagree": 0, "too_close_to_tell": 2}, "mean_difference": -0.00667, "mean_absolute_difference_as_percent_of_the_mean_size": 1.7, "mean_absolute_difference_in_changes_between_members_as_percent_of_their_mean_size": 11.1}, "LAK against HSE06": {"on_each_member's_sign": {"agree": 3, "disagree": 0}, "on_each_pair's_order": {"agree": 2, "disagree": 0, "too_close_to_tell": 1}, "mean_difference": 0.042, "mean_absolute_difference_as_percent_of_the_mean_size": 10.8, "mean_absolute_difference_in_changes_between_members_as_percent_of_their_mean_size": 3.7}}}, {"quantity": "the electrons' optical mass over that of the undoped host's rigid bands with as many, less one, in %", "methods_and_checks": ["Plane-wave PAW calculations in VASP 6.6.1 (our patched build) of ordered supercells with the undoped lattice, on r²SCAN's structures (with rVV10 in a layered host), with no spin–orbit coupling. Our own script unfolds their bands onto the host's. Between two shapes of cell, for 120 donors and acceptors in r²SCAN, the dopant's effect on the Fermi level differed by a median of 0.006 eV (2% of its depth), and for one in ten by over 0.04 eV (9%). Its effect on the mass differed by under 4% of the mass for nine in ten."], "members": [{"member": "1.56% of the As sites (3.4×10²⁰ cm⁻³)", "HSE06": -1.0, "r²SCAN": 0.0, "TASK": -1.0, "LAK": 0.0}, {"member": "3.12% of the As sites (6.8×10²⁰ cm⁻³)", "HSE06": -1.0, "r²SCAN": 1.0, "TASK": -1.0, "LAK": 1.0}, {"member": "6.25% of the As sites (1.4×10²¹ cm⁻³)", "HSE06": -3.0, "r²SCAN": -1.0, "TASK": -3.0, "LAK": 0.0}], "agreement": {"margin": 8.0, "all methods": {"on_each_member's_sign": {"agree": 0, "disagree": 0, "too_close_to_tell": 3}, "on_each_pair's_order": {"agree": 0, "disagree": 0, "too_close_to_tell": 3}}, "r²SCAN against HSE06": {"on_each_member's_sign": {"agree": 0, "disagree": 0, "too_close_to_tell": 3}, "on_each_pair's_order": {"agree": 0, "disagree": 0, "too_close_to_tell": 3}, "mean_difference": 1.67, "mean_absolute_difference_as_percent_of_the_mean_size": null, "mean_absolute_difference_in_changes_between_members_as_percent_of_their_mean_size": null}, "TASK against HSE06": {"on_each_member's_sign": {"agree": 0, "disagree": 0, "too_close_to_tell": 3}, "on_each_pair's_order": {"agree": 0, "disagree": 0, "too_close_to_tell": 3}, "mean_difference": 0.0, "mean_absolute_difference_as_percent_of_the_mean_size": null, "mean_absolute_difference_in_changes_between_members_as_percent_of_their_mean_size": null}, "LAK against HSE06": {"on_each_member's_sign": {"agree": 0, "disagree": 0, "too_close_to_tell": 3}, "on_each_pair's_order": {"agree": 0, "disagree": 0, "too_close_to_tell": 3}, "mean_difference": 2.0, "mean_absolute_difference_as_percent_of_the_mean_size": null, "mean_absolute_difference_in_changes_between_members_as_percent_of_their_mean_size": null}}}, {"quantity": "the lattice's mean linear strain over the dopants' density, in Å³", "methods_and_checks": ["r²SCAN in VASP 6.6.1 (our patched build): the stress of an ordered supercell, relaxed at the undoped lattice, over the host's stiffness. Against measured lattices, for 17 dopants in Si, Ge, diamond, GaAs, GaSb and two oxides, the median error in the strain over the dopants' density was 0.25 Å³, or 9%, with every sign right, which passed our check. In those oxides, Nb's in SrTiO₃ was 1% too large, and Sn's in In₂O₃ 37% too small. It has no layered host."], "members": [{"member": "1.56% of the As sites (3.4×10²⁰ cm⁻³)", "r²SCAN": -0.62}, {"member": "3.12% of the As sites (6.8×10²⁰ cm⁻³)", "r²SCAN": -0.57}, {"member": "6.25% of the As sites (1.4×10²¹ cm⁻³)", "r²SCAN": -0.53}]}]}